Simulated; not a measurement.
{"formula": "Bi2O2(SO4)", "space_group": "C2/c", "property": "surface energy and band edges", "of": {"face": "(1 1 0)", "termination": "Bi, with Bi at 0.09 Å and 5 O at 0.39 Å beneath it as cut"}, "method": {"name": "r²SCAN on a slab, with HSE06 for the band edges that are marked so", "program": "dft", "known_error": "In our tests on ten faces, ionisation energies were on average 0.4 eV off in HSE06 and 0.8 in r²SCAN, and up to 1.1 and 1.7 too low (MgO), and seven faces' affinities 0.3 and 0.4 eV off on average, and up to 0.9 and 1.2; the surface energy is untested."}, "notes": ["The cut breaks 13.7 Bi–O (2.24 to 2.65 Å) bonds per nm², besides 6.8 Bi–O (2.77 to 2.85 Å) contacts, for the two new faces together.", "The slab is bare and stoichiometric. A learned potential (PET-OMat) chose its cut and starting positions, from which r²SCAN relaxed it, with its middle held. A reconstruction may have been missed.", "The remaining notes are on the crystal's structure and ground state.", "With spin–orbit coupling a gap in r²SCAN is usually too narrow, so it needn't be nearer the real one than the gap without."], "values": {"surface_energy_J_per_m2": 0.47, "ionisation_energy_eV": 5.66, "electron_affinity_eV": 2.32, "ionisation_energy_hse06_eV": 6.14, "electron_affinity_hse06_eV": 2.11, "gap_at_face_eV": 3.34, "tensile_surface_stress_averaged_over_directions_N_per_m": 0.2, "outer_atoms_move_out_from_slab_middle_A": {"Bi": -0.26}}, "structure": {"cell": {"a": 14.227, "b": 4.229, "c": 8.191, "beta": 106.66}, "sites": [["Bi", "8f", 0.1678, -0.0115, 0.0833], ["S", "4e", 0, 0.4499, 0.25], ["O", "8f", 0.0084, 0.246, 0.4006], ["O", "8f", 0.09, 0.3561, 0.7826], ["O", "8f", 0.248, 0.4735, 0.622]], "relaxed_in": "r²SCAN", "starting_structure": "a calculated one from the Open Quantum Materials Database", "slab": {"atoms": 90, "thickness_A": 20.2, "surface_cell": {"a": 7.42, "b": 8.19, "gamma": 105.9}}}, "ground_state": {"method": "r²SCAN", "program": "dft", "energy_above_hull_meV_per_atom": 0, "magnetic_order": "none"}, "notes_on_the_results": {"notes": ["The values leave out spin–orbit coupling, which takes the crystal's gap from 3.34 to 2.69 eV, and can move both band edges.", "Another cut of this face gives 0.48 J/m².", "The remaining notes are on the crystal's structure and ground state.", "Without spin–orbit coupling, a wide gap in r²SCAN of an oxide of Bi is typically within about 10% of the measured edge of absorption."]}, "run_times": {"this_property": ["The learned potential PET-OMat, first guess at the structure, which DFT may not use (18 atoms): 14 s on 4 vCPUs (AMD EPYC).", "The learned potential PET-OMat, screening and relaxations of candidate slabs, 4 runs (at most 128 atoms): from 86 s (1 face) to 9.4 min (12 faces) on 16 vCPUs (AMD EPYC), summing to 15 min.", "r²SCAN relaxation in a fixed cell, 8 runs (cell with vacuum): from 23 s (36 atoms, 12 k-points, 9 steps) to 66 s (90 atoms, 6 k-points, 10 steps) on 16 vCPUs (AMD EPYC), summing to 4.7 min.", "r²SCAN single point, 10 runs (cell with vacuum): from 9 s (36 atoms, 15 k-points) to 37 s (90 atoms, 9 k-points) on 16 vCPUs, summing to 2.9 min.", "r²SCAN single point, 5 runs: from 11 s (18 atoms, 54 k-points) to 16 s (36 atoms, 6 k-points, cell with vacuum) on 4 vCPUs (AMD EPYC), summing to 67 s.", "r²SCAN single point with band energies, 4 runs (cell with vacuum): from 26 s (54 atoms, 15 k-points, bands at 26 k-points) to 79 s (90 atoms, 9 k-points, bands at 20 k-points) on 16 vCPUs (AMD EPYC), summing to 3.5 min.", "r²SCAN single point with band energies, 2 runs (18 atoms, bands at 1 k-point): 7 s (25 k-points) and 7 s (36 k-points) on 4 vCPUs (AMD EPYC).", "HSE06 single point with band energies (18 atoms, 25 k-points, bands at 5 k-points): 20 s on 16 vCPUs (AMD EPYC).", "HSE06 single point, 4 runs (cell with vacuum): from 3.2 min (36 atoms, 6 k-points) to 11 min (54 atoms, 4 k-points) on 16 vCPUs (AMD EPYC), summing to 28 min.", "Together these used 15 vCPU-hours.", "These runs were for 4 cuts of its faces together."]}}